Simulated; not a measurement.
{"formula": "La2MgAu3Ge4", "space_group": "P-4m2", "property": "optical response and colour of a metal", "method": {"name": "r²SCAN", "program": "dft", "known_error": "In our tests on 21 metals, its reflectance near 633 nm missed the measured one by 4 percentage points in the median, but by 19 to 28 in copper, TiN and AuAl₂, and in an earlier test by 38 in VN."}, "notes": ["The spectrum is that of independent particles, without local fields or spin–orbit coupling. The free electrons' damping isn't calculated, but taken as 0.1 eV. The transitions between bands are smeared by 0.1 eV, and their lifetimes, which would smooth peaks and dips, are left out.", "A reflectance is a flat surface's at normal incidence, and the colour is that of its mirror reflection in daylight. They and ε are means over polarisations. The film is free-standing and has that mean ε, and the sunlight is AM1.5G. The sphere is far smaller than the wavelength, and a value for a range is a mean over photon energy.", "r²SCAN puts the filled d bands of Au too high, so any transitions from them begin too low, in a true metal by some tenths of an eV. r²SCAN misplaces the f levels of La, so the transitions from or to them are unreliable.", "The lowest plasmon is taken as the first energy at which ε₁ rises through zero with an ε₂ under 2, or under 5 if that zero is sharp. The strongest peak of energy loss can lie far higher. Over 8 eV ε₁ often grazes zero, so the plasmon can be many eV wide, and another zero could have counted. Its energy hasn't been tested against measurement."], "structure": {"cell": {"a": 4.415, "c": 10.912}, "sites": [["La", "2g", 0, 0.5, 0.2556], ["Mg", "1a", 0, 0, 0], ["Au", "1b", 0.5, 0.5, 0], ["Au", "2g", 0, 0.5, 0.6279], ["Ge", "1c", 0.5, 0.5, 0.5], ["Ge", "1d", 0, 0, 0.5], ["Ge", "2g", 0, 0.5, 0.8594]], "relaxed_in": "r²SCAN", "starting_structure": "a calculated one from the Alexandria database"}, "values": {"unscreened_plasma_energy_of_free_electrons_eV": 3.71, "least_unscreened_plasma_energy_over_polarisations_eV": 2.48, "polarisation_of_plasmon_and_onset": "across c", "lowest_plasmon_eV": 13.65, "interband_onset_eV": null, "reflectance_percent": {"450 nm": 53, "550 nm": 52, "633 nm": 52, "650 nm": 52}, "permittivity_at_633_nm": {"ε1": 3.5, "ε2": 21}, "interband_ε2": {"0.5 eV": 62, "0.75 eV": 33, "1 eV": 19, "1.25 eV": 22, "1.5 eV": 21, "2 eV": 21, "3 eV": 15, "5 eV": 6.6}, "colour_CIELAB": {"L*": 77, "a*": 0, "b*": 0, "C*": 1}, "sunlight_absorbed_by_an_opaque_piece_percent": 44, "daylight_through_a_10_nm_film_percent": 22, "width_of_hyperbolic_range_eV": 0.0, "absorption_of_a_small_sphere_in_water_um2_per_um3": {"400 to 700 nm": 14, "700 to 1350 nm": 6.2}, "mean_interband_ε2_from_800_to_2500_nm": 28}, "ground_state": {"method": "r²SCAN", "program": "dft", "energy_above_hull_meV_per_atom": 44, "magnetic_order": "none"}, "notes_on_the_results": {"notes": ["The free electrons' plasma energy is 3.71 eV (4.2 across c and 2.5 along c). The plasmon is given for light polarised across c, where the crystal conducts best. That polarisation's ε₁ first rises through zero at 1.44 eV, but with an ε₂ of 18 that is too damped to count as a plasmon. The lowest zero that is sharp, or has little loss, is the plasmon at 13.65 eV.", "For light polarised across c, the ε₂ of the transitions between bands is already over 1 at 0.3 eV, the lowest energy that is looked at, so no onset is given. A clear window, in which it stays under 1 just above the plasmon, is looked for only where the plasmon lies under 5 eV.", "At 633 nm, depending on the polarisation, it reflects 51% across c and 54% along c, a contrast of 3 points.", "The absorption of a small sphere of it in water has no strong, clear peak between 0.5 and 5 eV, but rises to 76 μm² per μm³ by 5 eV. The sphere's plasmon needs ε₁ near −3.5 and a small ε₂.", "From 0.82 eV to 1.43 eV, ε₁ is negative for one polarisation and positive for another, and that is the widest of several such stretches. But to count as hyperbolic it has to be larger in size than ε₂ in both, and no such range is 0.05 eV wide. Within that stretch it comes nearest at 1.03 eV, where ε is −9.2 + 19i across c and 11 + 23i along c."]}, "run_times": {"this_property": ["r²SCAN single point with independent-particle optics (10 atoms, 294 k-points, 147-point k-mesh for the optics, 158 bands, k·p interpolation between the k-points): 84 s on 4 vCPUs (AMD EPYC)."]}}